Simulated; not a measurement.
{"formula": "CuGaS2", "space_group": "I-42d", "property": "point defect", "of": {"defect": "Cu on Ga's site"}, "method": {"name": "HSE06 supercell at one k-point, with the atoms held where r²SCAN left them after a search in PBEsol, and corrected for its size", "program": "VASP 6.6.1, with our DFT code for the band gap and the permittivities, and pydefect 0.10.1 for the correction", "known_error": "This sort of defect wasn't checked systematically, but donors' levels deeper than 0.1 eV were 0.3 eV from measured ones on average, and anion vacancies' 0.5 eV."}, "notes": ["Charges from +2 to −4 were calculated, in a supercell of 48 atoms whose images lie 9.9 Å apart. There, at one mean-value k-point, away from Γ, VASP relaxed 20 defect structures with PBEsol, and then, with r²SCAN, the best at each charge that the defect held. A relaxation stops, often at its first step in the second functional, once it is predicted to gain under 4 meV more in the first or 8 meV in the second, and that gain is counted. One that runs out of steps may have up to 50 meV left. The size correction (after Kumagai and Oba) uses a static permittivity of 9.5 to 10.2 by axis.", "Where Cu has a partly filled d or f shell, its levels are less sure, since its structures and spins are r²SCAN's, and a hybrid too can misplace such a shell.", "Each charge's spin was chosen in PBEsol, at a k-point that splits degenerate levels, so a higher one may be the true one. Only the nearest neighbours are listed, so longer bonds may be left out.", "The remaining notes are on the crystal's structure and ground state.", "r²SCAN puts Cu's and Ag's filled d levels too high, so such a compound's gap is typically 0.6 to 1.1 eV too narrow, and can close."], "values": {"host_band_gap_eV": 2.15, "stable_charges": [0, -1, -2], "transition_levels": [{"charges": "0/-1", "above_valence_band_eV": 0.38, "below_conduction_band_eV": 1.77}, {"charges": "-1/-2", "above_valence_band_eV": 1.11, "below_conduction_band_eV": 1.03}]}, "structure": {"cell": {"a": 5.319, "c": 10.511}, "sites": [["Cu", "4a", 0, 0, 0], ["Ga", "4b", 0, 0, 0.5], ["S", "8d", 0.25, 0.25, 0.125]], "relaxed_in": "r²SCAN", "starting_structure": "a measured one from the Crystallography Open Database"}, "ground_state": {"method": "r²SCAN", "program": "our DFT code", "energy_above_hull_meV_per_atom": 0, "magnetic_order": "none"}, "notes_on_the_results": {"notes": ["VASP then ran HSE06 on four of the defect's structures and on the perfect cell, with the atoms held. Those are the states that were stable in r²SCAN or might become so, and the hybrid hasn't tested any other charge. The valence-band top is the perfect cell's highest level, moved by r²SCAN's step from its k-point to the true top, and the gap of 2.1 eV is HSE06's by our DFT code.", "As the Fermi level rises through the gap, the defect's charge goes from 0 to −1, then −2. (0/−1) lies 0.38 eV above the valence-band top and 1.77 eV below the conduction-band bottom. (−1/−2) lies 1.11 eV above the valence-band top and 1.03 eV below the conduction-band bottom. No positive state was found to be stable in the gap.", "Counting from the valence-band top, the study from r²SCAN's energies, in the same gap, has (0/−1) at 0.91 eV; (−1/−2) at 1.47 eV. Not all of that study's levels are settled.", "At a charge of −2, it has 4 S at 2.28 Å, where Ga had 4 S at 2.29 Å. At a charge of −1, with one unpaired electron and 33% of the atoms' spin on one Cu, it has 4 S at 2.26 to 2.31 Å, where Ga had 4 S at 2.29 Å. At a charge of 0, with two unpaired electrons, it has 4 S at 2.28 Å, where Ga had 4 S at 2.29 Å."]}, "run_times": {"this_property": ["Our DFT code, r²SCAN single point (8 atoms, 75 k-points): 6 s on 4 vCPUs (AMD EPYC).", "Our DFT code, HSE06 single point (8 atoms, 5×5×5 k-mesh): 29 s on 16 vCPUs (AMD EPYC).", "Our DFT code, r²SCAN single point with band energies (8 atoms, 147 k-points, bands at 4 k-points): 5 s on 4 vCPUs (AMD EPYC).", "Our DFT code, r²SCAN DFPT Γ-point phonons, permittivity and Born charges with their ground state (8 atoms, 147 k-points, 147-point k-mesh for the density and further k-points of its own for the field's response): 31 s on 16 vCPUs (AMD EPYC).", "pydefect, finite-size charge corrections, 27 runs: 2 to 3 s each on 4 vCPUs, summing to 56 s.", "Its runs, timed or not, include those on the perfect crystal, and the semilocal search for the defect's structures."]}}